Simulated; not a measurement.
{"formula": "Sr3Pd4Si2", "space_group": "C2/m", "property": "Bader charges", "method": {"name": "r²SCAN, with Bader's analysis of the density", "program": "our DFT code", "known_error": "In our tests on over 100 crystals, our DFT code's and VASP's mean charges of an element differed by 0.01 e in the median, and by about 0.3 e at most, in perchlorates, where our DFT code's match a calculation with all the electrons."}, "notes": ["A Bader charge is not an oxidation state: in a salt it's usually smaller, and in an alloy it also counts how the atoms share the space.", "Our own script averages the atoms' charges, and gives any maximum of the density on a bond between two like atoms of a non-metal or metalloid to those atoms.", "Electrons between the atoms, as in an electride, count as an atom's unless the density has a maximum there."], "structure": {"cell": {"a": 11.571, "b": 4.318, "c": 8.921, "beta": 111.26}, "sites": [["Sr", "2a", 0, 0, 0], ["Sr", "4i", 0.3818, 0, 0.3054], ["Pd", "4i", 0.166, 0, 0.4302], ["Pd", "4i", 0.2805, 0, 0.9222], ["Si", "4i", 0.3378, 0, 0.6907]], "relaxed_in": "r²SCAN", "starting_structure": "a calculated one from the Alexandria database"}, "values": {"mean_charges_e": {"Sr": 1.38, "Pd": -1.08, "Si": 0.09}, "mean_basin_volumes_Å3": {"Sr": 19.7, "Pd": 27.3, "Si": 19.6}}, "ground_state": {"method": "r²SCAN", "program": "our DFT code", "energy_above_hull_meV_per_atom": 34, "magnetic_order": "none"}, "run_times": {"this_property": ["Our DFT code, r²SCAN single point with Bader charges (9 atoms, 480 k-points): 15 s on 16 vCPUs (AMD EPYC)."]}}